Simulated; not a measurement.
{"formula": "Rb3TiF7", "space_group": "P4/mbm", "property": "elastic stiffness", "method": {"name": "r²SCAN, from the stresses under strains of about 1% with the atoms relaxed, at 0 K", "program": "dft", "known_error": "In our tests of r²SCAN on semiconductors and insulators without moments, the bulk modulus was typically 6% from the measured one (167 crystals), and the shear modulus 4%, mostly too high (57)."}, "notes": ["The constants are the independent ones, in Voigt's notation, with x along a and y in the plane of a and b.", "The first three moduli are a polycrystal's, as Hill's means of Reuss's and Voigt's bounds, and they give the sound speeds and the Debye temperature. The hydrostatic bulk modulus is a single crystal's, in the limit of zero pressure. The minimum conductivity is Cahill's estimate of what vibrations alone would carry in the same solid fully disordered, at high temperature, and isn't the crystal's.", "An elastically stable crystal can still have unstable vibrations.", "The remaining notes are on the crystal's structure and ground state.", "The gap of a halide in r²SCAN is typically 25 to 35% too narrow, by our tests."], "caution": "Some of these results are doubtful; see the notes after them.", "structure": {"cell": {"a": 8.075, "c": 5.949}, "sites": [["Rb", "2a", 0, 0, 0], ["Rb", "4h", 0.1898, 0.6898, 0.5], ["Ti", "2d", 0, 0.5, 0], ["F", "2b", 0, 0, 0.5], ["F", "4g", 0.1636, 0.6636, 0], ["F", "8k", 0.3863, 0.8863, 0.2263]], "relaxed_in": "r²SCAN", "starting_structure": "a measured one from the Crystallography Open Database"}, "values": {"bulk_modulus_GPa": 29.3, "shear_modulus_GPa": 13.6, "young_modulus_GPa": 35.4, "poisson_ratio": 0.3, "elastically_stable": true, "elastic_constants_GPa": {"C11": 34.9, "C12": 26.2, "C13": 22.2, "C33": 55.7, "C44": 21.8, "C66": 18.7}, "density_g_per_cm3": 3.74, "hydrostatic_bulk_modulus_GPa": 28.9, "bulk_modulus_bounds_GPa": [28.9, 29.6], "shear_modulus_bounds_GPa": [11.1, 16.1], "universal_anisotropy_index": 2.3, "bulk_over_shear_modulus": 2.15, "young_moduli_along_x_y_z_GPa": [14.5, 14.5, 39.6], "linear_compressibilities_along_x_y_z_per_TPa": [13.9, 13.9, 6.91], "longitudinal_sound_speed_km_per_s": 3.56, "transverse_sound_speed_km_per_s": 1.91, "mean_sound_speed_km_per_s": 2.13, "debye_temperature_K": 244, "minimum_lattice_thermal_conductivity_W_per_m_K": 0.61}, "measured": ["Measured on Rb3TiF7 (phase not stated): density 3.63 g/cm³."], "ground_state": {"method": "r²SCAN", "program": "dft", "energy_above_hull_meV_per_atom": 7, "magnetic_order": "none"}, "notes_on_the_results": {"notes": ["The crystal is so anisotropic that its polycrystal's shear modulus, and what follows from that, is only a rough guide."]}, "run_times": {"this_property": ["r²SCAN relaxation in a fixed cell for the elastic constants, 5 runs (22 atoms, 48 k-points): from 11 s (1 step) to 22 s (5 steps) on 16 vCPUs (AMD EPYC), summing to 86 s."]}}